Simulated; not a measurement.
{"formula": "C14H14N2O", "space_group": "P-1", "property": "Bader charges", "method": {"name": "r²SCAN+rVV10, with Bader's analysis of the density", "program": "our DFT code", "known_error": "In our tests on over 100 crystals, our DFT code's and VASP's mean charges of an element differed by 0.01 e in the median, and by about 0.3 e at most, in perchlorates, where our DFT code's match a calculation with all the electrons."}, "notes": ["Sites are numbered by element in the order of the structure's list, and are given only where an element's atoms differ by 0.05 e or more.", "A Bader charge is not an oxidation state: in a salt it's usually smaller, and in an alloy it also counts how the atoms share the space.", "Our own script averages the atoms' charges, and gives any maximum of the density on a bond between two like atoms of a non-metal or metalloid to those atoms.", "The remaining notes are on the crystal's structure and ground state.", "In a crystal of molecules, the gap in r²SCAN+rVV10 was typically 35 to 45% narrower than by G₀W₀ in our tests."], "structure": {"cell": {"a": 7.014, "b": 7.7, "c": 11.883, "alpha": 97.85, "beta": 102.45, "gamma": 115.84}, "sites": [["C", "2i", 0.1137, 0.3644, 0.4072], ["C", "2i", 0.1313, 0.7956, 0.6557], ["C", "2i", 0.1865, 0.8308, 0.7885], ["C", "2i", 0.1943, 0.9939, 0.8577], ["C", "2i", 0.2195, 0.6904, 0.8433], ["C", "2i", 0.2201, 0.525, 0.7763], ["C", "2i", 0.229, 0.0276, 0.982], ["C", "2i", 0.2513, 0.7115, 0.9666], ["C", "2i", 0.274, 0.8963, 0.1523], ["C", "2i", 0.2809, 0.3021, 0.3787], ["C", "2i", 0.2807, 0.5742, 0.0257], ["C", "2i", 0.2944, 0.1443, 0.4401], ["C", "2i", 0.3, 0.7631, 0.2095], ["C", "2i", 0.3046, 0.5982, 0.1449], ["H", "2i", 0.1408, 0.396, 0.5036], ["H", "2i", 0.1406, 0.5029, 0.3819], ["H", "2i", 0.1391, 0.0021, 0.4069], ["H", "2i", 0.1631, 0.9359, 0.6323], ["H", "2i", 0.1747, 0.1057, 0.8176], ["H", "2i", 0.2385, 0.7447, 0.6241], ["H", "2i", 0.2372, 0.248, 0.2818], ["H", "2i", 0.2702, 1.0278, 0.1938], ["H", "2i", 0.2814, 0.4469, 0.9748], ["H", "2i", 0.3161, 0.7864, 0.3037], ["H", "2i", 0.327, 0.4904, 0.1879], ["H", "2i", 0.3286, 0.1958, 0.5363], ["H", "2i", 0.4276, 0.1143, 0.4265], ["H", "2i", 0.4453, 0.434, 0.4058], ["O", "2i", 0.2421, 0.1708, 0.0497], ["N", "2i", 0.2181, 0.3876, 0.7205], ["N", "2i", 0.2515, 0.8733, 0.0331]], "relaxed_in": "r²SCAN+rVV10", "starting_structure": "a measured one from the Crystallography Open Database"}, "values": {"mean_charges_e": {"C": 0.23, "H": 0.05, "O": -1.24, "N": -1.31}, "charges_of_unlike_sites_e": {"C1": 0.02, "C2": 0.02, "C3": 0.0, "C4": -0.01, "C5": 0.12, "C6": 0.9, "C7": 1.28, "C8": 0.43, "C9": 0.39, "C10": 0.03, "C11": 0.01, "C12": -0.03, "C13": 0.03, "C14": 0.0, "H1": 0.03, "H2": -0.01, "H3": 0.02, "H4": 0.03, "H5": 0.1, "H6": 0.02, "H7": 0.0, "H8": 0.15, "H9": 0.12, "H10": 0.08, "H11": 0.12, "H12": 0.01, "H13": -0.01, "H14": 0.01}, "mean_basin_volumes_Å3": {"C": 9.2, "H": 6.5, "O": 16.2, "N": 16.8}}, "ground_state": {"method": "r²SCAN+rVV10", "program": "our DFT code", "energy_above_hull_meV_per_atom": 175, "magnetic_order": "none"}, "run_times": {"this_property": ["Our DFT code, r²SCAN+rVV10 single point with Bader charges (62 atoms, 90 k-points): 35 s on 16 vCPUs (AMD EPYC)."]}}